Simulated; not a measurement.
{"formula": "Rb2BiF6", "space_group": "P2_1/c", "property": "effective masses", "method": {"name": "r²SCAN without spin–orbit coupling or phonons, as the bare bands' conductivity masses, averaged over each edge's carriers at 300 K", "program": "The DFT code and BoltzTraP2 26.3.1"}, "notes": ["A carrier's mass is the harmonic mean over directions.", "The distance to the next band is the least at one k-point, among the states within 0.1 eV of the edge.", "The moments are held in their order, which a real crystal may have lost at 300 K. Another order, even of nearly the same energy, can halve or double a heavy mass.", "The remaining notes are on the crystal's structure and ground state.", "r²SCAN can choose the wrong magnetic order, or give one to a crystal that really has none."], "caution": "Some of these results are doubtful; see the notes after them.", "values": {"electron_mass_mₑ": 11, "electron_masses_by_direction_mₑ": {"along b": 8.9, "at 22° from the normal to the bc plane": 9.5, "at 5° from [10−1]": 23}, "electron_density_of_states_mass_mₑ": 7.5, "effective_density_of_conduction_states_at_300_K_per_cm3": 5.1e+20, "distance_to_the_next_conduction_band_of_its_spin_eV": 0.0, "hole_mass_mₑ": 16, "hole_masses_by_direction_mₑ": {"at 2° from [101]": 13, "along b": 16, "at 15° from [10−1]": 20}, "hole_density_of_states_mass_mₑ": 14, "effective_density_of_valence_states_at_300_K_per_cm3": 1.3e+21, "distance_to_the_next_valence_band_of_its_spin_eV": 0.0}, "structure": {"cell": {"a": 6.306, "b": 8.071, "c": 8.171, "beta": 118.14}, "sites": [["Rb", "4e", 0.3169, 0.0643, 0.6791], ["Bi", "2a", 0, 0, 0], ["F", "4e", 0.1272, 0.0415, 0.2892], ["F", "4e", 0.1905, 0.7293, 0.5644], ["F", "4e", 0.3172, 0.1208, 0.0264]], "relaxed_in": "r²SCAN", "starting_structure": "a calculated one from the Alexandria database"}, "ground_state": {"method": "r²SCAN", "program": "dft", "energy_above_hull_meV_per_atom": 64, "magnetic_order": "antiferromagnetic"}, "notes_on_the_results": {"notes": ["The gap of these bands, 0.61 eV, is well under HSE06's, 1.51, so their edges may be other states than the real ones, or have other shapes.", "The magnetic cell is twice as large as the crystal's primitive cell. That folds the bands, so the next band can be the same one, brought from another wavevector.", "The remaining notes are on the crystal's structure and ground state.", "Each spin is spread over several atoms or lies between them. The spin density's absolute value adds up to 1.11 μB per formula unit, and the moments within atomic spheres, without their signs, to 0.87. The state that counts as parallel spins has a net moment of 1.00 μB per formula unit.", "The ground state's band edges weren't searched for again with spin–orbit coupling, so its gap with that may be too wide.", "Where a spin is spread over several atoms, as here, the gap in r²SCAN was typically about half of HSE06's in our tests.", "By the formula's charges, its Bi has a partly filled s shell, so in the real crystal those ions may split into two valences, and have no moments. In our tests the lowest forms of BaBiO₃, SrBiO₃ and BiO₂ had two Bi sites and no moments."], "on_the_method": {"known_error": "We have no test on magnets or on bands as narrow as its electrons' and holes', whose masses depend strongly on the functional, and whose real carriers often hop as small polarons."}}, "run_times": {"this_property": ["r²SCAN single point with band energies, 5 runs (36 atoms, 60 k-points, spin-polarised): from 79 s (bands at 25 k-points) to 4.2 min (bands at 26 k-points) on 16 vCPUs (Intel Xeon), summing to 14 min.", "r²SCAN single point with band energies (36 atoms, 60 k-points, bands at 1 k-point, spin-polarised): 91 s on 4 vCPUs (Intel Xeon).", "BoltzTraP2, band interpolation and Boltzmann transport (36 atoms, 8 bands, 186 irreducible k-points): 4 s on 4 vCPUs (AMD EPYC).", "Together these used 3.9 vCPU-hours."]}}